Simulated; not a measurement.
{"formula": "Y2Ir3Zn", "space_group": "R-3m", "property": "Mössbauer parameters", "of": {"nucleus": "193Ir"}, "method": {"name": "r²SCAN", "program": "dft", "known_error": "These runs use's own PAW data, which differ from the ground state's."}, "notes": ["Spin–orbit coupling is left out, which can move the gradients at and beside Ir. In our tests it moved some heavy elements' by next to nothing, and Bi's in Bi₂Se₃ by over half.", "Where the asymmetry is near 1, the signs and Vzz's axis say little."], "caution": "The crystal's structure or ground state is in some doubt; see the notes after the results.", "structure": {"cell": {"a": 5.498, "c": 12.183}, "sites": [["Y", "6c", 0, 0, 0.3733], ["Ir", "9d", 0.5, 0, 0.5], ["Zn", "3a", 0, 0, 0]], "relaxed_in": "r²SCAN", "starting_structure": "a calculated one from the Alexandria database"}, "values": {"sites": {"Ir": {"isomer_shift_mm_per_s": 0.7, "quadrupole_splitting_mm_per_s": -4.75, "Vzz_1e21_V_per_m2": -27.8, "asymmetry": 0.82, "Vzz_axis": "at 45° to its shortest bond (to Zn)"}}}, "ground_state": {"method": "r²SCAN", "program": "dft", "energy_above_hull_meV_per_atom": 27, "magnetic_order": "none"}, "notes_on_the_results": {"notes": ["The parameters are for atoms at rest. Velocities are for the γ ray of 73 keV. The splitting has the sign of eQVzz, for the ground level's tabulated quadrupole moment Q of +751 mb (Stone, IAEA, INDC(NDS)-0833, 2021).", "By Löwdin's projections in the DFT code, Ir's d orbitals hold 8.15 electrons, and dxy + dx²−y² − (dxz + dyz)/2 − dz² is +0.18, with z along the axis of Vzz. These counts move charge from anions to cations, so they compare only between sites with like neighbours, and to about 0.03 electron. A positive imbalance makes Vzz more positive, but uneven p orbitals, which aren't counted, often outweigh it.", "The isomer shift is against Ir metal, from the density at the nucleus by a straight line that is fitted to the measured shifts of 7 sites. So few sites make the known error itself unsure, and five of them are complex ions, which we calculated in salts of our own choice.", "The remaining notes are on the crystal's structure and ground state.", "Spin–orbit coupling takes the ground state's density of states at the Fermi level from 0.64 to 0.79 per eV per atom. So large a change may come from a sharp peak, and is then unreliable."]}, "run_times": {"this_property": ["r²SCAN single point with electric field gradients (6 atoms, 16×16×16 k-mesh): 2.6 min on 4 vCPUs (Intel Xeon).", "r²SCAN single point with electric field gradients on a coarser k-mesh as a check (6 atoms, 13×13×13 k-mesh): 43 s on 4 vCPUs (Intel Xeon).", "r²SCAN single point (6 atoms, 1,024 k-points): 15 s on 4 vCPUs (AMD EPYC).", "Together these used 14 vCPU-minutes."]}}